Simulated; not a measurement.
{"formula": "Sc4CuAg2Al", "space_group": "R-3m", "property": "relaxed structure and formation energy", "method": {"name": "r²SCAN", "program": "dft", "known_error": "On alloys and other crystals with few anions or none in our tests, it missed measured formation enthalpies by 0.05 eV per atom and volumes by 1.5% on average. Its competing phases and elements may have used any of our builds. Put on one zero, their energies agreed within 0.13 meV per atom in nine of ten, but about one magnetic run in fifty ended in another state."}, "notes": ["A learned potential took the relaxation's first steps, and DFT finished it. No distortion of lower symmetry was looked for, except any that an order of spins or orbitals brings, so the crystal may be unstable against one.", "The hull is built from a list of measured and predicted phases of these elements, in the same method. Most of those were relaxed by a learned potential and then loosely by DFT, which in a few left the potential's cell as it was.", "In our tests the cohesive energies of 22 transition metals missed by 0.4 eV per atom on average, and a compound carries its elements' errors in proportion.", "The states at the Fermi level are averaged over about 0.1 eV.", "A label such as Sc1 counts that element's sites, in the structure's order.", "The formation energy is relative to hcp Sc (ferromagnetic in r²SCAN, unlike the real metal; the moments lower that metal by about 40 meV per Sc atom), fcc Cu, fcc Ag and fcc Al.", "Our list of phases has no other structure of this formula, so none was compared."], "structure": {"cell": {"a": 4.773, "c": 23.285}, "sites": [["Sc", "6c", 0, 0, 0.1195], ["Sc", "6c", 0, 0, 0.3708], ["Cu", "3a", 0, 0, 0], ["Ag", "6c", 0, 0, 0.2441], ["Al", "3b", 0, 0, 0.5]], "relaxed_in": "r²SCAN", "before_relaxation": {"source": "a calculated one from the Alexandria database", "space_group": "R-3m", "cell": {"a": 4.801, "c": 23.472}, "sites": [["Sc", "6c", 0, 0, 0.1202], ["Sc", "6c", 0, 0, 0.3713], ["Cu", "3a", 0, 0, 0], ["Ag", "6c", 0, 0, 0.2448], ["Al", "3b", 0, 0, 0.5]]}}, "values": {"formation_energy_eV_per_atom": -0.309, "energy_above_hull_meV_per_atom": 20, "cohesive_energy_eV_per_atom": 3.98, "band_gap_eV": 0.0, "states_at_fermi_level_per_eV_per_atom": 0.71, "unenhanced_sommerfeld_coefficient_mJ_per_K2_per_mol_of_atoms": 1.67, "density_g_per_cm3": 5.27, "volume_Å3_per_atom": 19.14, "magnetic_order": "none", "dimensions_of_bonding": 3, "is_polar": false, "nearest_neighbours_Å": {"Sc–Cu": 2.78, "Sc–Ag": 2.84, "Sc–Al": 2.97}, "neighbours": {"Sc1": "1 Cu at 2.78 Å, 4 Ag (3 at 2.84 and 1 at 2.90 Å), 3 Al at 2.97 Å and 6 Sc (3 at 3.35 and 3 at 3.52 Å)", "Sc2": "3 Cu at 2.89 Å, 4 Ag (1 at 2.95 and 3 at 3.01 Å), 1 Al at 3.01 Å and 6 Sc (3 at 3.26 and 3 at 3.35 Å)", "Cu": "8 Sc (2 at 2.78 and 6 at 2.89 Å) [cube]", "Ag": "8 Sc at 2.84 to 3.01 Å and 3 Al at 3.29 Å", "Al": "8 Sc (6 at 2.97 and 2 at 3.01 Å) and 6 Ag at 3.29 Å"}, "shortest_distances_of_other_pairs_Å": {"Cu–Ag": 3.45}, "lowest_mixture_of_other_formulas": [{"formula": "ScAg", "space_group": "Pm-3m", "share_of_atoms": 0.5, "formation_energy_eV_per_atom": -0.266, "structure_is_from": "the Materials Project"}, {"formula": "Sc2Al", "space_group": "P6_3/mmc", "share_of_atoms": 0.188, "formation_energy_eV_per_atom": -0.376, "structure_is_from": "the Materials Project"}, {"formula": "ScCuAl", "space_group": "P-62m", "share_of_atoms": 0.188, "formation_energy_eV_per_atom": -0.493, "structure_is_by_analogy": true}, {"formula": "ScCu", "space_group": "Pm-3m", "share_of_atoms": 0.125, "formation_energy_eV_per_atom": -0.27, "structure_is_from": "the Materials Project"}], "energy_above_that_mixture_meV_per_atom": 20}, "notes_on_the_results": {"notes": ["No lower state came from starting with parallel or opposed spins."]}, "run_times": {"relaxation_and_ground_state": ["The learned potential PET-MAD, first guess at the structure, which DFT may not use (8 atoms): 9 s on 4 vCPUs (Intel Xeon).", "r²SCAN single point, 11 runs: from 9 s (8 atoms, 242 k-points, light settings) to 39 s (16 atoms, 121 k-points, spin-polarised, light settings) on 4 vCPUs (Intel Xeon), summing to 4.2 min.", "r²SCAN relaxation (8 atoms, 256 k-points, 5 steps): 24 s on 4 vCPUs (Intel Xeon).", "r²SCAN single point with band energies (8 atoms, 256 k-points, bands at 154 k-points): 25 s on 4 vCPUs (Intel Xeon).", "Together these used 21 vCPU-minutes."]}}